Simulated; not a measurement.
{"material": "amorphous Hf₇₃Ta₂₀Al₇ oxide", "family": "amorphous high-κ oxides", "design": {"base": "Hf", "second": "Al", "second_percent": 7, "third": "Ta", "third_percent": 20, "fourth": null, "fourth_percent": 0, "nitrogen": 0}, "nominal_atomic_percent": {"Al": 2.28, "Hf": 23.82, "O": 67.37, "Ta": 6.53}, "method": "One cell of this glass, which learned potentials quenched from the melt and DFT then relaxed. One cell's values scatter about the glass's. Springs kept the hot anions from pairing. So fast a quench leaves more disorder than a real glass has, and the composition may really crystallise or unmix. VASP then calculated the cells in r²SCAN+rVV10 at one k-point, without spin. A cell counts as relaxed if no force is over 0.15 eV/Å. A learned potential proposes how the ions follow a strain or a field, and directions in which it slides are pinned. That can leave one cell's modulus a fifth too high. The moduli are Voigt's averages, an upper bound. Neighbours are counted within 1.32 times the cation's usual distance to its three nearest anions, and their means are over the cations. The mean bond length averages each kind of bond's median. The formation energy is from the elements' crystals and molecules, whose runs had their own cutoff and k-meshes, with no correction. The electrons' responses are plain r²SCAN's. The spectrum is of independent electrons on a finer mesh, with the empty bands raised by HSE06's shift. Tauc's line is fitted where α is 30,000 to 200,000 per cm, and no gap is given where it ends well below the cells' lowest transitions. The index is at 633 nm, from ε∞ in a finite field, with that spectrum's dispersion.", "check_against_measurements": {"summary": "Against measurements on dense films and bulk glasses of oxides and oxynitrides, this method's mean error, and its root-mean-square error in a change, were: density 1% low and 5% (45 cases); Young's modulus 18% low and 21% (29 cases); index 1% high and 3% (34 cases); dielectric constant κ 3% low and 37% (76 cases); Tauc gap 13% low and 23% (31 cases, and 1 with no value). Over amorphous materials of all sorts, they were 1% high and 2% for 50 bond lengths, and 1% high and 13% for 53 coordination numbers. No formation energy or thermal conductivity was compared.", "properties": {"density": {"bar": "met", "least_change_taken_as_resolved": "12%"}, "Young's modulus": {"bar": "missed, with an error in a change of 21% (23% among films), against a bar of 11% and 64% for predicting no change", "least_change_taken_as_resolved": "26%"}, "refractive index": {"bar": "missed, with an error in a change of 4.1% among films, against a bar of 3.5% and 19% for predicting no change", "least_change_taken_as_resolved": "7%"}, "dielectric constant κ": {"bar": "missed, with an error in a change of 37% (45% among films), against a bar of 15% and 90% for predicting no change", "least_change_taken_as_resolved": "57%"}, "Tauc gap": {"bar": "missed, with an error in a change of 23%, against a bar of 9% and 39% for predicting no change", "least_change_taken_as_resolved": "26%"}, "mean bond length": {"bar": "missed, with an error in a change of 2.7% among films, against a bar of 2% and 22% for predicting no change", "least_change_taken_as_resolved": "4%"}, "mean coordination number": {"bar": "missed, with an error in a change of 13% (15% among films), against a bar of 10% and 69% for predicting no change", "least_change_taken_as_resolved": "17%"}}}, "atoms_in_the_cell": {"Al": 3, "Hf": 23, "O": 68, "Ta": 7}, "density_g_per_cm3": 8.438, "youngs_modulus_gpa": 137.41, "mean_coordination": 6.0, "mean_bond_length_angstrom": 2.058, "formation_energy_ev_per_atom": -3.509, "bulk_modulus_gpa": 106.109, "shear_modulus_gpa": 53.501, "failures": [], "structure_from_the_learned_potential": {"cubic_cell_side_angstrom": 10.898, "positions_angstrom": {"Al": [[0.158, 9.13, 10.816], [3.654, 0.234, 5.171], [3.617, 5.983, 7.373]], "Hf": [[6.329, 5.482, 2.437], [0.852, 10.269, 4.541], [8.351, 6.392, 10.808], [10.663, 7.352, 2.63], [9.793, 4.295, 2.018], [9.48, 10.742, 2.086], [7.414, 0.952, 6.965], [9.754, 7.602, 8.498], [4.506, 5.544, 10.72], [2.519, 4.43, 2.209], [9.277, 0.493, 9.695], [3.83, 9.168, 0.034], [4.619, 1.006, 1.972], [1.888, 9.01, 7.383], [7.444, 2.07, 3.295], [6.281, 6.812, 5.595], [0.32, 2.29, 3.86], [6.075, 3.778, 5.993], [1.454, 6.393, 10.049], [0.084, 1.67, 7.149], [9.674, 4.857, 5.813], [6.15, 9.285, 3.165], [1.584, 1.331, 0.868]], "O": [[10.408, 7.137, 10.47], [0.043, 0.094, 0.272], [2.166, 2.357, 7.485], [3.358, 6.252, 9.06], [2.514, 5.059, 0.261], [4.013, 0.504, 6.827], [4.538, 4.841, 1.781], [9.4, 3.539, 7.327], [10.199, 9.519, 9.291], [0.633, 5.629, 2.094], [8.129, 2.47, 9.68], [2.168, 1.175, 4.775], [6.537, 5.766, 0.325], [9.285, 0.654, 7.51], [4.212, 7.361, 0.565], [9.933, 3.966, 4.017], [10.154, 8.877, 1.434], [0.655, 3.077, 1.784], [2.932, 6.047, 3.649], [10.586, 2.106, 9.195], [8.403, 0.089, 0.513], [2.662, 9.605, 5.367], [10.509, 0.869, 5.204], [4.686, 10.745, 3.811], [4.723, 1.084, 9.313], [8.778, 5.695, 8.914], [2.892, 9.814, 8.992], [2.477, 4.925, 6.598], [3.006, 7.399, 6.424], [5.55, 2.274, 3.196], [1.957, 3.616, 3.987], [7.722, 5.271, 5.901], [7.907, 8.037, 9.609], [1.495, 8.347, 3.501], [0.226, 8.989, 6.099], [5.168, 5.368, 6.862], [6.027, 1.69, 0.675], [7.577, 8.201, 4.849], [6.356, 2.551, 7.628], [9.914, 9.303, 3.906], [7.583, 10.821, 3.125], [7.464, 2.275, 5.278], [0.991, 7.543, 8.358], [0.443, 3.211, 5.847], [2.173, 1.627, 9.954], [9.017, 6.27, 1.869], [5.963, 7.712, 7.319], [10.04, 6.639, 6.7], [3.139, 2.422, 1.774], [5.772, 5.215, 4.353], [9.185, 4.408, 0.122], [7.718, 3.976, 2.511], [7.298, 0.116, 8.941], [5.313, 9.148, 9.542], [1.76, 8.334, 0.042], [9.425, 1.904, 2.584], [5.302, 3.848, 9.827], [0.412, 4.802, 9.266], [4.337, 2.934, 5.566], [4.859, 8.034, 4.428], [1.276, 0.051, 7.466], [6.567, 7.446, 2.541], [0.618, 0.416, 2.781], [2.991, 10.794, 1.088], [6.503, 10.193, 6.681], [9.919, 6.667, 4.359], [8.616, 8.683, 7.195], [5.303, 9.865, 1.47]], "Ta": [[3.014, 7.638, 4.497], [2.526, 3.286, 5.824], [6.178, 2.237, 9.788], [9.404, 8.195, 5.477], [3.068, 0.825, 8.459], [6.71, 9.103, 8.375], [9.683, 3.872, 9.214]]}}, "structure_relaxed_by_dft": {"cubic_cell_side_angstrom": 10.878, "positions_angstrom": {"Al": [[0.15, 9.112, 10.793], [3.656, 0.244, 5.174], [3.617, 5.976, 7.359]], "Hf": [[6.313, 5.453, 2.425], [0.855, 10.259, 4.543], [8.327, 6.403, 10.806], [10.661, 7.34, 2.603], [9.772, 4.287, 2.002], [9.462, 10.725, 2.088], [7.4, 0.952, 6.94], [9.738, 7.575, 8.481], [4.496, 5.515, 10.692], [2.518, 4.425, 2.194], [9.27, 0.493, 9.675], [3.819, 9.147, 0.039], [4.607, 1.001, 1.97], [1.881, 8.989, 7.375], [7.427, 2.056, 3.268], [6.272, 6.795, 5.581], [0.317, 2.292, 3.848], [6.085, 3.771, 5.992], [1.455, 6.374, 10.049], [0.08, 1.687, 7.14], [9.676, 4.847, 5.786], [6.139, 9.258, 3.161], [1.58, 1.342, 0.86]], "O": [[10.378, 7.13, 10.461], [0.044, 0.096, 0.264], [2.16, 2.346, 7.458], [3.35, 6.244, 9.045], [2.515, 5.008, 0.238], [4.019, 0.507, 6.829], [4.521, 4.823, 1.78], [9.375, 3.524, 7.302], [10.172, 9.497, 9.271], [0.648, 5.628, 2.046], [8.124, 2.464, 9.664], [2.161, 1.181, 4.784], [6.514, 5.757, 0.325], [9.269, 0.659, 7.503], [4.186, 7.334, 0.568], [9.906, 3.958, 3.997], [10.121, 8.867, 1.427], [0.65, 3.076, 1.778], [2.923, 6.036, 3.648], [10.575, 2.113, 9.191], [8.382, 0.083, 0.51], [2.665, 9.596, 5.368], [10.488, 0.878, 5.2], [4.669, 10.722, 3.805], [4.706, 1.053, 9.336], [8.735, 5.692, 8.899], [2.866, 9.786, 8.99], [2.476, 4.917, 6.595], [2.998, 7.382, 6.411], [5.53, 2.266, 3.207], [1.952, 3.615, 3.969], [7.722, 5.258, 5.875], [7.886, 8.033, 9.595], [1.495, 8.356, 3.484], [0.232, 8.973, 6.094], [5.169, 5.361, 6.849], [6.045, 1.686, 0.703], [7.578, 8.171, 4.822], [6.338, 2.547, 7.623], [9.896, 9.3, 3.902], [7.574, 10.798, 3.124], [7.448, 2.266, 5.258], [0.984, 7.522, 8.353], [0.44, 3.224, 5.832], [2.179, 1.661, 9.931], [8.997, 6.26, 1.889], [5.942, 7.692, 7.31], [10.019, 6.618, 6.688], [3.128, 2.413, 1.782], [5.765, 5.211, 4.344], [9.146, 4.414, 0.122], [7.702, 3.956, 2.491], [7.274, 0.127, 8.92], [5.3, 9.138, 9.523], [1.744, 8.312, 0.064], [9.411, 1.903, 2.562], [5.291, 3.816, 9.81], [0.393, 4.81, 9.246], [4.343, 2.933, 5.552], [4.86, 8.024, 4.428], [1.268, 0.055, 7.463], [6.548, 7.424, 2.533], [0.622, 0.424, 2.777], [2.977, 10.78, 1.079], [6.494, 10.171, 6.651], [9.967, 6.645, 4.35], [8.603, 8.66, 7.179], [5.281, 9.837, 1.469]], "Ta": [[3.009, 7.638, 4.488], [2.531, 3.282, 5.803], [6.173, 2.202, 9.775], [9.396, 8.168, 5.458], [3.05, 0.819, 8.45], [6.703, 9.083, 8.355], [9.639, 3.876, 9.193]]}}, "run_times": ["melt and quench on the learned potential PET-MAD-S 1.6 (with VASP's single points, to correct its pressure), 6 runs (98 to 101 atoms): 4,696 to 9,468 s each on 4 vCPUs (AMD EPYC, Intel Xeon).", "r²SCAN+rVV10 relaxation in VASP, 6 runs (98 to 101 atoms): 376 to 922 s each on 16 vCPUs (AMD EPYC, Intel Xeon).", "r²SCAN response to a field in VASP, 4 runs (98 to 101 atoms): 1,075 to 1,925 s each on 16 vCPUs (AMD EPYC, Intel Xeon).", "r²SCAN+rVV10 force constants in VASP, 4 runs (98 to 101 atoms): 572 to 755 s each on 16 vCPUs (AMD EPYC, Intel Xeon).", "r²SCAN+rVV10 elastic constants in VASP, 6 runs (98 to 101 atoms): 635 to 1,213 s each on 16 vCPUs (AMD EPYC, Intel Xeon).", "HSE06 levels in VASP, 4 runs (98 to 101 atoms): 232 to 315 s each on 16 vCPUs (AMD EPYC, Intel Xeon).", "r²SCAN optical spectrum in VASP, 4 runs (98 to 101 atoms): 470 to 813 s each on 16 vCPUs (AMD EPYC, Intel Xeon)."]}